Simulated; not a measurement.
{"series": "XPS lines: OH on the dangling bonds in a stack of SiO₂ on Si(001)", "what_changes": "the site. The atom with the hole differs too, as each member says", "about": "These values are gathered from the members' own records, and the series may have further members that aren't given here. A pair of members is compared in the methods that have both. The methods disagree on it if two put it in opposite orders, each by more than any stated margin, and it's otherwise too close to tell if one is within that margin. Signs are counted likewise. A percentage is null where the mean size is within the margin. Agreement between methods doesn't show that they're right.", "quantities": [{"quantity": "the change that the defect makes in an atom's O 1s binding energy, in eV, with the defect in charge 0", "methods_and_checks": ["XPS binding energies by ΔSCF in VASP 6.6.1, with plane waves to 420 eV and PAW potentials, in the screened hybrid HSE06, the meta-GGA r²SCAN and the GGA PBEsol, each self-consistent. A binding energy is the total energy with one core electron taken from one atom, less the ground state's, with the atoms held. The valence electrons relax about the hole. The hole is spherical and has no spin, and the other core electrons are frozen, so there are no multiplets, spin–orbit splittings, satellites or widths. The structures were relaxed beforehand in our DFT code's HSE06. The runs have the one k-point (¼, ¼, ¼). The electron leaves the cell, and the hole's periodic images are removed by this study's own solution of Komsa and Pasquarello's model, with the layers' calculated optical permittivities. That leaves a lone hole at its nearest interface, with the thick layer on each side going on for ever, and with any layer of under 8.5 Å between them as it is. No layer has free carriers. The defect has the lowest form that a search found near its site, from starts that were built by rule or proposed by learned potentials. It's named as it was built, and its bonds show what it became. Only a few of the added and near atoms have a hole. Most near ones were picked for a bond to an added atom or for the largest change of their potential in our DFT code, so they aren't typical. Each charge has the spin that a search for lower electronic states found in our DFT code, and keeps it with the hole. Of the charges that stayed at the defect, those given are up to three that HSE06 has lowest as the Fermi level crosses the gap of Si, with the one at its top, and the neutral one of a bare O vacancy. None under −4 was tried, and those over +4 only for some impurities and added protons. The defect's own images are removed by that model too, with static permittivities, and its cell is lined up with the clean stack at the far atoms. Each binding energy is calculated as a difference from the same line in a gas, and put on an absolute scale by the measured O 1s at 539.9 eV in H₂O (as given in Huang, J. Chem. Theory Comput., 20, 7990, 2024). A shift uses no measured value. The valence edge of Si is its bulk's, at the layer's middle in the clean stack, in each functional's own bands, and a crystal's includes spin–orbit coupling. Its distance from this cell's last filled level is our DFT code's, with r²SCAN's for PBEsol. A measurement from the Fermi level is higher by that level's height over the edge. Against measurements, this study's HSE06 values (r²SCAN's at metals) were off on average by 0.32 eV (28.4%) in 55 shifts of atoms at interfaces or defects (with the right sign in 50 of the 51 of 0.3 eV or more), 0.33 eV (12.1%) in 16 shifts between layers (with the right sign in 16 of the 16 of 0.3 eV or more) and 0.42 eV (42% of a typical shift of 1 eV) in 38 lines counted from another element's or from a metal's Fermi level. Our marks are 25% with nine right signs in ten for each of the first two groups, and 0.5 eV for the third. By those, the first misses. Without GeO₂'s values, whose miss led us to change Ge's PAW file, the first group was 0.29 eV (26.6%) off, and the first misses. 49 more measured values have no calculated one. A measured peak's assignment to a bonding is itself often inferred, and some were measured on another shell, as Ga's and Ge's 3d. Of the shifts in the first two groups, O's 12 were 0.50 eV (32.1%) off. As a test of the frozen core, HSE06's shifts between gas molecules were set against all-electron ΔSCF in PySCF: O 1s was, on average over 15 shifts, 0.02 eV (1%) off. Each value is one atom's, in one small model, and atoms of one bonding differ by a few tenths of an eV in a glass. The core is frozen but for the hole."], "members": [{"member": "a dangling bond on O, backed by one Si, with OH (built at H141), 3.0 Å into the amorphous SiO₂ from interface 1: O251, 2.8 Å from the defect's centre, with bonds to two Si", "HSE06": -0.22, "r²SCAN": -0.21, "PBEsol": -0.22}, {"member": "a dangling bond on Si, backed by three O, with OH (built at H139), 2.6 Å into the amorphous SiO₂ from interface 1: O256, 3.1 Å from the defect's centre, with bonds to two Si", "HSE06": 0.16, "r²SCAN": 0.16, "PBEsol": 0.16}, {"member": "a dangling bond on Si, backed by three Si (a model of the Pb1 centre), with OH (built at H136), 0.5 Å into the amorphous SiO₂ from interface 2: O191, 2.7 Å from the defect's centre, with bonds to two Si", "HSE06": 0.29, "r²SCAN": 0.29, "PBEsol": 0.3}], "agreement": {"margin": 0.1, "all methods": {"on_each_member's_sign": {"agree": 3, "disagree": 0}, "on_each_pair's_order": {"agree": 3, "disagree": 0}}, "r²SCAN against HSE06": {"on_each_member's_sign": {"agree": 3, "disagree": 0}, "on_each_pair's_order": {"agree": 3, "disagree": 0}, "mean_difference": 0.00333, "mean_absolute_difference_as_percent_of_the_mean_size": 1.5, "mean_absolute_difference_in_changes_between_members_as_percent_of_their_mean_size": 2.0}, "PBEsol against HSE06": {"on_each_member's_sign": {"agree": 3, "disagree": 0}, "on_each_pair's_order": {"agree": 3, "disagree": 0}, "mean_difference": 0.00333, "mean_absolute_difference_as_percent_of_the_mean_size": 1.5, "mean_absolute_difference_in_changes_between_members_as_percent_of_their_mean_size": 2.0}}}, {"quantity": "the added atom's O 1s binding energy from the valence edge of Si, in eV, with the defect in charge 0", "methods_and_checks": ["XPS binding energies by ΔSCF in VASP 6.6.1, with plane waves to 420 eV and PAW potentials, in the screened hybrid HSE06, the meta-GGA r²SCAN and the GGA PBEsol, each self-consistent. A binding energy is the total energy with one core electron taken from one atom, less the ground state's, with the atoms held. The valence electrons relax about the hole. The hole is spherical and has no spin, and the other core electrons are frozen, so there are no multiplets, spin–orbit splittings, satellites or widths. The structures were relaxed beforehand in our DFT code's HSE06. The runs have the one k-point (¼, ¼, ¼). The electron leaves the cell, and the hole's periodic images are removed by this study's own solution of Komsa and Pasquarello's model, with the layers' calculated optical permittivities. That leaves a lone hole at its nearest interface, with the thick layer on each side going on for ever, and with any layer of under 8.5 Å between them as it is. No layer has free carriers. The defect has the lowest form that a search found near its site, from starts that were built by rule or proposed by learned potentials. It's named as it was built, and its bonds show what it became. Only a few of the added and near atoms have a hole. Most near ones were picked for a bond to an added atom or for the largest change of their potential in our DFT code, so they aren't typical. Each charge has the spin that a search for lower electronic states found in our DFT code, and keeps it with the hole. Of the charges that stayed at the defect, those given are up to three that HSE06 has lowest as the Fermi level crosses the gap of Si, with the one at its top, and the neutral one of a bare O vacancy. None under −4 was tried, and those over +4 only for some impurities and added protons. The defect's own images are removed by that model too, with static permittivities, and its cell is lined up with the clean stack at the far atoms. Each binding energy is calculated as a difference from the same line in a gas, and put on an absolute scale by the measured O 1s at 539.9 eV in H₂O (as given in Huang, J. Chem. Theory Comput., 20, 7990, 2024). A shift uses no measured value. The valence edge of Si is its bulk's, at the layer's middle in the clean stack, in each functional's own bands, and a crystal's includes spin–orbit coupling. Its distance from this cell's last filled level is our DFT code's, with r²SCAN's for PBEsol. A measurement from the Fermi level is higher by that level's height over the edge. Against measurements, this study's HSE06 values (r²SCAN's at metals) were off on average by 0.32 eV (28.4%) in 55 shifts of atoms at interfaces or defects (with the right sign in 50 of the 51 of 0.3 eV or more), 0.33 eV (12.1%) in 16 shifts between layers (with the right sign in 16 of the 16 of 0.3 eV or more) and 0.42 eV (42% of a typical shift of 1 eV) in 38 lines counted from another element's or from a metal's Fermi level. Our marks are 25% with nine right signs in ten for each of the first two groups, and 0.5 eV for the third. By those, the first misses. Without GeO₂'s values, whose miss led us to change Ge's PAW file, the first group was 0.29 eV (26.6%) off, and the first misses. 49 more measured values have no calculated one. A measured peak's assignment to a bonding is itself often inferred, and some were measured on another shell, as Ga's and Ge's 3d. Of the shifts in the first two groups, O's 12 were 0.50 eV (32.1%) off. As a test of the frozen core, HSE06's shifts between gas molecules were set against all-electron ΔSCF in PySCF: O 1s was, on average over 15 shifts, 0.02 eV (1%) off. Each value is one atom's, in one small model, and atoms of one bonding differ by a few tenths of an eV in a glass. The core is frozen but for the hole."], "members": [{"member": "a dangling bond on Si, backed by three O, with OH (built at H139), 2.6 Å into the amorphous SiO₂ from interface 1: O259, added, with bonds to one H and one Si", "HSE06": 532.6, "r²SCAN": 532.9, "PBEsol": 533.04}, {"member": "a dangling bond on Si, backed by three Si (a model of the Pb1 centre), with OH (built at H136), 0.5 Å into the amorphous SiO₂ from interface 2: O259, added, with bonds to one H and one Si", "HSE06": 531.16, "r²SCAN": 531.48, "PBEsol": 531.6}], "agreement": {"margin": 0.1, "all methods": {"on_each_member's_sign": {"agree": 2, "disagree": 0}, "on_each_pair's_order": {"agree": 1, "disagree": 0}}, "r²SCAN against HSE06": {"on_each_member's_sign": {"agree": 2, "disagree": 0}, "on_each_pair's_order": {"agree": 1, "disagree": 0}, "mean_difference": 0.31, "mean_absolute_difference_as_percent_of_the_mean_size": 0.1, "mean_absolute_difference_in_changes_between_members_as_percent_of_their_mean_size": 1.4}, "PBEsol against HSE06": {"on_each_member's_sign": {"agree": 2, "disagree": 0}, "on_each_pair's_order": {"agree": 1, "disagree": 0}, "mean_difference": 0.44, "mean_absolute_difference_as_percent_of_the_mean_size": 0.1, "mean_absolute_difference_in_changes_between_members_as_percent_of_their_mean_size": 0.0}}}, {"quantity": "the change that the defect makes in an atom's Si 2p binding energy, in eV, with the defect in charge 0", "methods_and_checks": ["XPS binding energies by ΔSCF in VASP 6.6.1, with plane waves to 420 eV and PAW potentials, in the screened hybrid HSE06, the meta-GGA r²SCAN and the GGA PBEsol, each self-consistent. A binding energy is the total energy with one core electron taken from one atom, less the ground state's, with the atoms held. The valence electrons relax about the hole. The hole is spherical and has no spin, and the other core electrons are frozen, so there are no multiplets, spin–orbit splittings, satellites or widths. The structures were relaxed beforehand in our DFT code's HSE06. The runs have the one k-point (¼, ¼, ¼). The electron leaves the cell, and the hole's periodic images are removed by this study's own solution of Komsa and Pasquarello's model, with the layers' calculated optical permittivities. That leaves a lone hole at its nearest interface, with the thick layer on each side going on for ever, and with any layer of under 8.5 Å between them as it is. No layer has free carriers. The defect has the lowest form that a search found near its site, from starts that were built by rule or proposed by learned potentials. It's named as it was built, and its bonds show what it became. Only a few of the added and near atoms have a hole. Most near ones were picked for a bond to an added atom or for the largest change of their potential in our DFT code, so they aren't typical. Each charge has the spin that a search for lower electronic states found in our DFT code, and keeps it with the hole. Of the charges that stayed at the defect, those given are up to three that HSE06 has lowest as the Fermi level crosses the gap of Si, with the one at its top, and the neutral one of a bare O vacancy. None under −4 was tried, and those over +4 only for some impurities and added protons. The defect's own images are removed by that model too, with static permittivities, and its cell is lined up with the clean stack at the far atoms. Each binding energy is calculated as a difference from the same line in a gas, and put on an absolute scale by the measured Si 2p at 107.3 eV in SiH₄ (as given in Ozaki, arXiv:1607.05544, 2016). A shift uses no measured value. The valence edge of Si is its bulk's, at the layer's middle in the clean stack, in each functional's own bands, and a crystal's includes spin–orbit coupling. Its distance from this cell's last filled level is our DFT code's, with r²SCAN's for PBEsol. A measurement from the Fermi level is higher by that level's height over the edge. Against measurements, this study's HSE06 values (r²SCAN's at metals) were off on average by 0.32 eV (28.4%) in 55 shifts of atoms at interfaces or defects (with the right sign in 50 of the 51 of 0.3 eV or more), 0.33 eV (12.1%) in 16 shifts between layers (with the right sign in 16 of the 16 of 0.3 eV or more) and 0.42 eV (42% of a typical shift of 1 eV) in 38 lines counted from another element's or from a metal's Fermi level. Our marks are 25% with nine right signs in ten for each of the first two groups, and 0.5 eV for the third. By those, the first misses. Without GeO₂'s values, whose miss led us to change Ge's PAW file, the first group was 0.29 eV (26.6%) off, and the first misses. 49 more measured values have no calculated one. A measured peak's assignment to a bonding is itself often inferred, and some were measured on another shell, as Ga's and Ge's 3d. Of the shifts in the first two groups, Si's 36 were 0.20 eV (10.8%) off. As a test of the frozen core, HSE06's shifts between gas molecules were set against all-electron ΔSCF in PySCF: Si 2p was, on average over 5 shifts, 0.26 eV (12%) too large. Each value is one atom's, in one small model, and atoms of one bonding differ by a few tenths of an eV in a glass. The core is frozen but for the hole."], "members": [{"member": "a dangling bond on Si, backed by three O, with OH (built at H139), 2.6 Å into the amorphous SiO₂ from interface 1: Si138, bonded to the added O, with bonds to four O", "HSE06": 0.53, "r²SCAN": 0.52, "PBEsol": 0.48}, {"member": "a dangling bond on Si, backed by three Si (a model of the Pb1 centre), with OH (built at H136), 0.5 Å into the amorphous SiO₂ from interface 2: Si7, bonded to the added O, with bonds to three Si and one O", "HSE06": 0.63, "r²SCAN": 0.62, "PBEsol": 0.58}], "agreement": {"margin": 0.1, "all methods": {"on_each_member's_sign": {"agree": 2, "disagree": 0}, "on_each_pair's_order": {"agree": 0, "disagree": 0, "too_close_to_tell": 1}}, "r²SCAN against HSE06": {"on_each_member's_sign": {"agree": 2, "disagree": 0}, "on_each_pair's_order": {"agree": 0, "disagree": 0, "too_close_to_tell": 1}, "mean_difference": -0.01, "mean_absolute_difference_as_percent_of_the_mean_size": 1.7, "mean_absolute_difference_in_changes_between_members_as_percent_of_their_mean_size": null}, "PBEsol against HSE06": {"on_each_member's_sign": {"agree": 2, "disagree": 0}, "on_each_pair's_order": {"agree": 0, "disagree": 0, "too_close_to_tell": 1}, "mean_difference": -0.05, "mean_absolute_difference_as_percent_of_the_mean_size": 8.6, "mean_absolute_difference_in_changes_between_members_as_percent_of_their_mean_size": null}}}]}